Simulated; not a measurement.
{"formula": "Ca2YMgO", "space_group": "P4/mmm", "property": "plasma frequency and Fermi velocity", "method": {"name": "r²SCAN", "program": "The DFT code and BoltzTraP2 26.3.1", "known_error": "In our tests on 28 metals, its plasma frequencies missed the measured ones by 13% in the median and were mostly too high, most of all in the magnets Fe and FeSn, at 1.7 and 2.6 times the measured."}, "notes": ["BoltzTraP2 interpolated the bands from 415 irreducible k-points. The sums over the Fermi surface are at 300 K, without spin–orbit coupling. The plasma frequency is Drude's, unscreened. All electrons are taken to have one mean free path λ, which isn't calculated. Correlations that make electrons heavier are left out."], "structure": {"cell": {"a": 5.107, "c": 4.628}, "sites": [["Ca", "2e", 0, 0.5, 0.5], ["Y", "1a", 0, 0, 0], ["Mg", "1c", 0.5, 0.5, 0], ["O", "1b", 0, 0, 0.5]], "relaxed_in": "r²SCAN", "starting_structure": "a calculated one from the Alexandria database"}, "values": {"plasma_frequency_eV": 2.75, "rms_fermi_velocity_1e5_m_per_s": 4.26, "resistivity_times_mean_free_path_1e-16_ohm_m2": 29.0, "lowest_plasma_frequency_eV": 2.18, "highest_plasma_frequency_eV": 3.63, "resistivity_times_mean_free_path_along_best_axis_1e-16_ohm_m2": 18.3, "resistivity_times_mean_free_path_along_worst_axis_1e-16_ohm_m2": 41.0}, "ground_state": {"method": "r²SCAN", "program": "dft", "energy_above_hull_meV_per_atom": 89, "magnetic_order": "none"}, "notes_on_the_results": {"notes": ["The plasma frequency is 2.18 eV in the ab plane and 3.63 along c, with a root mean square of 2.75. On their own k-mesh, these sums have 0.38 states per eV and atom at the Fermi level.", "The resistivity times λ is 41.0 × 10⁻¹⁶ Ω m² in the ab plane and 18.3 along c, with a harmonic mean of 29.0."]}, "run_times": {"this_property": ["r²SCAN single point with band energies, 4 runs (5 atoms, 360 k-points): from 8 s to 16 s (both of those: bands at 320 k-points) on 4 vCPUs (AMD EPYC), summing to 48 s.", "r²SCAN single point with band energies (5 atoms, 360 k-points, bands at 415 k-points): 6 s on 16 vCPUs (AMD EPYC).", "BoltzTraP2, band interpolation and Boltzmann transport, 3 runs (5 atoms, 5 bands): from 5 s (70 irreducible k-points) to 6 s (415 irreducible k-points) on 4 vCPUs (AMD EPYC), summing to 16 s.", "Together these used 5.9 vCPU-minutes."]}}